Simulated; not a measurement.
{"formula": "YRuP", "space_group": "Pnma", "property": "electric field gradients and quadrupole couplings", "method": {"name": "r²SCAN", "program": "dft", "known_error": "In our tests on 74 crystals, 83 quadrupole couplings of various elements lay typically 10% from the measured ones, and within 25% four times in five, though small ones can be far off."}, "notes": ["The gradients are for atoms at rest. Vzz is the tensor's principal value of largest size. A coupling is the size of eQVzz/h, for the isotope's tabulated quadrupole moment Q (Stone, IAEA, INDC(NDS)-0833, 2021)."], "caution": "Some of these results are doubtful; see the notes after them.", "values": {"sites": {"Y": {"Vzz_1e21_V_per_m2": -3.44, "asymmetry": 0.66}, "Ru": {"Vzz_1e21_V_per_m2": 6.97, "asymmetry": 0.15, "Vzz_axis": "towards a neighbouring P", "isotope": "101Ru", "quadrupole_coupling_size_MHz": 77.6, "highest_NQR_line_MHz": 23.2}, "P": {"Vzz_1e21_V_per_m2": 1.51, "asymmetry": 0.12}}}, "structure": {"cell": {"a": 6.684, "b": 4.082, "c": 7.503}, "sites": [["Y", "4c", 0.0113, 0.25, 0.1872], ["Ru", "4c", 0.1494, 0.25, 0.5615], ["P", "4c", 0.2922, 0.25, 0.8905]], "relaxed_in": "r²SCAN", "starting_structure": "a calculated one from the Alexandria database"}, "ground_state": {"method": "r²SCAN", "program": "dft", "energy_above_hull_meV_per_atom": 119, "magnetic_order": "none"}, "notes_on_the_results": {"notes": ["By Löwdin's projections, Ru's d orbitals hold 7.49 electrons, and dxy + dx²−y² − (dxz + dyz)/2 − dz² is +0.23, with z along the axis of Vzz. These counts move charge from anions to cations, so they compare only between sites with like neighbours, and to about 0.03 electron. A positive imbalance makes Vzz more positive, but uneven p orbitals, which aren't counted, often outweigh it.", "At Y and P, a coarser mesh of k-points may change the gradient by up to a quarter, or by 0.04 × 10²¹ V/m² where it is small.", "The remaining notes are on the crystal's structure and ground state.", "Another structure of this formula, one built by analogy with a form of ScRuP, in space group P-62m, lies 52 meV per atom below the crystal."]}, "run_times": {"this_property": ["r²SCAN single point with electric field gradients, 2 runs (12 atoms): 11 s (450 k-points) and 32 s (910 k-points) on 16 vCPUs (Intel Xeon).", "r²SCAN single point (12 atoms, 450 k-points): 19 s on 16 vCPUs (Intel Xeon).", "Together these used 17 vCPU-minutes."]}}